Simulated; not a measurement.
{"material": "La₃S₄ on InAlAs₂(001)", "family": "metallic compounds on III–V and II–VI semiconductors", "design": {"semiconductor": "InAlAs2", "face": "(001)", "contact": "La3S4"}, "name": "La₃S₄ on InAlAs₂(001)", "semiconductor": "InAlAs2", "semiconductor_face": "(001)", "contact": "La3S4", "contact_structure": "relaxed from COD 1539565", "contact_space_group": "I-43d", "spin": "none, so any magnetic order is left out", "terminating_element": null, "segregated_element": null, "method": "Periodic cells of alternating semiconductor and contact, each with two interfaces and its own orientation of the contact, which takes the strain. The learned potential PET-MAD chose each cell's endings and arrangement. Our DFT code then relaxed all but the semiconductor's middle in r²SCAN (PAW, 480 eV). A barrier joins r²SCAN's Fermi level to the bulk's HSE06 band edges through the electrostatic potential in that middle, with spin–orbit coupling in the valence edge. It and the interface energy are means of the cell's two interfaces. The interface energy is against the bulk semiconductor and the strained contact, whose strain energy is the learned potential's, at the chemical potentials given, which are in the middle of any range that is left free, and against the pure element for any added atoms. That with no reservoir has each cell at the potentials that favour it least, of those that the two crystals allow with the difference between the two mixed elements held as given. A relaxation has settled once its forces are under 0.12 eV/Å and the next step promises under 0.03 eV, or once they are under 0.35 eV/Å and two steps have gained under 0.03 eV.", "check_against_measurements": {"summary": "This method failed its comparison with measurements on such contacts. Against 47 published barriers of cleanly laid contacts on III–V crystals, nearly all pure metals and two on an antimony-covered face, it was 0.30 eV off (root mean square), and 0.19 eV too low on average. The difference between two contacts on one crystal was 0.22 eV off, which is worse than the 0.17 eV of predicting none, though the difference between two semiconductors under one metal did beat that. These compounds, the ordered alloys and interface energies are unchecked. So these values are this method's, and aren't known to be a real contact's.", "properties": {}}, "notes": ["arsenic's chemical potential is against its layers as r²SCAN relaxed them, which lie much further apart than in grey arsenic", "every interface is clean and at 0 K; the search lets the outer 3 to 4 Å of each crystal mix, which for a reactive metal can take up most or all of the contact, as that may be only 11 Å thick", "the search is short and can miss the lowest arrangement, and the barriers have no image lowering or band bending", "the k-mesh is shifted to leave out the zone's centre, so states at a band's very edge aren't sampled; a negative barrier means that the Fermi level lies in the band, and its size is rough", "VASP supplied the band edges' small steps from the k-mesh to the true extrema, and the spin–orbit shift", "the two mixed elements' chemical potentials differ as the energies of formation of InAs and AlAs do, or as nearly as the contact allows", "InAlAs₂ is an ordered crystal, which stands for the alloy with equal parts"], "caution": "Some of these results are doubtful; see the notes after them.", "electron_barrier_eV": 0.19, "hole_barrier_eV": 1.17, "hse06_band_gap_eV": 1.36, "interface_energy_J_per_m2": 0.47, "interface_energy_with_no_reservoir_J_per_m2": 1.79, "values_are": "means over the cells", "cells_without_a_result": 0, "barrier_standard_error_eV": 0.08, "barrier_standard_error_is": "from the 0.14 eV by which such a contact's cells usually scatter", "chemical_potentials_against_the_elements_eV": {"In": -0.37, "Al": -0.85, "As": -0.37, "La": -2.89, "S": -2.16}, "cells": [{"contact_face": "(110)", "contact_strains_percent": [0.7, -5.1], "area_angstrom2": 103.6, "formula": "Al24As54In24La30S34", "electron_barrier_eV": 0.18, "hole_barrier_eV": 1.18, "interface_energy_J_per_m2": 0.52, "rough_electron_barriers_at_the_semiconductors_upper_and_lower_faces_from_the_field_in_its_middle_eV": [0.42, -0.06], "k_mesh": [4, 2, 1], "largest_force_eV_per_angstrom": 0.111, "relaxation_settled": true, "thickest_mixed_layer_angstrom": 1.3, "contact_atoms": 64, "contact_atoms_over_3.6_angstrom_from_the_semiconductors": 49, "structure_from_the_learned_potential": {"lattice_angstrom": [[8.311, 0.0, 0.0], [0.0, 12.467, 0.0], [3.397, -3.483, 41.001]], "species": ["S", "S", "La", "La", "S", "S", "S", "S", "S", "S", "La", "La", "La", "S", "La", "S", "La", "La", "As", "As", "As", "As", "As", "La", "In", "In", "In", "In", "In", "As", "In", "As", "As", "As", "As", "As", "As", "Al", "Al", "Al", "Al", "Al", "Al", "As", "As", "As", "As", "As", "As", "In", "In", "In", "In", "In", "In", "As", "As", "As", "As", "As", "As", "Al", "Al", "Al", "Al", "Al", "Al", "As", "As", "As", "As", "As", "As", "In", "In", "In", "In", "In", "In", "As", "As", "As", "As", "As", "As", "Al", "Al", "Al", "Al", "Al", "Al", "As", "As", "As", "As", "As", "As", "In", "In", "In", "In", "In", "In", "As", "As", "As", "As", "As", "As", "Al", "Al", "Al", "Al", "Al", "Al", "As", "As", "As", "As", "As", "As", "La", "La", "La", "La", "La", "S", "S", "S", "S", "S", "S", "La", "La", "S", "S", "La", "La", "S", "S", "La", "La", "S", "S", "S", "S", "La", "La", "S", "S", "La", "La", "S", "S", "La", "La", "S", "S", "S", "S", "La", "La", "S", "S", "La", "La"], "cartesian_positions_angstrom": [[1.361, 5.394, -17.03], [5.561, 11.527, -16.868], [6.981, 4.408, -16.852], [2.842, 10.725, -16.758], [2.306, 1.215, -16.026], [6.427, 7.507, -15.98], [4.342, 4.249, -15.779], [0.156, 10.468, -15.593], [3.415, 8.327, -15.164], [7.483, 1.972, -15.097], [1.681, 3.735, -14.679], [0.717, 7.572, -14.643], [5.768, 9.993, -14.3], [7.672, 5.133, -14.057], [4.765, 1.441, -14.232], [3.438, 11.411, -13.898], [5.027, 6.207, -13.653], [0.858, 0.005, -13.565], [2.293, 6.077, -12.532], [2.325, 2.214, -12.31], [6.504, 12.393, -12.075], [6.667, 8.228, -11.991], [5.614, 4.045, -11.567], [0.226, 4.337, -11.264], [3.245, 4.29, -10.482], [6.288, 10.354, -10.408], [6.1, 1.781, -10.221], [2.126, 7.67, -10.27], [6.115, 6.425, -10.069], [2.029, 10.754, -10.101], [2.108, 1.04, -9.94], [0.106, 6.216, -8.771], [-0.031, 2.092, -8.715], [4.127, 10.436, -8.716], [4.029, 6.338, -8.554], [4.142, 1.98, -8.5], [0.036, 10.441, -8.633], [-0.029, 0.05, -7.25], [8.33, 4.187, -7.308], [8.336, 8.278, -7.321], [4.171, -0.051, -7.176], [4.159, 4.196, -7.242], [4.139, 8.382, -7.23], [6.248, -0.017, -5.884], [6.259, 4.155, -5.93], [6.258, 8.338, -5.951], [2.054, -0.008, -5.911], [2.071, 4.151, -5.924], [2.059, 8.32, -5.913], [6.233, 10.389, -4.298], [6.233, 2.078, -4.298], [6.233, 6.233, -4.298], [2.078, 10.389, -4.298], [2.078, 2.078, -4.298], [2.078, 6.233, -4.298], [0.0, 10.389, -2.695], [0.0, 2.078, -2.695], [0.0, 6.233, -2.695], [4.156, 10.389, -2.695], [4.156, 2.078, -2.695], [4.156, 6.233, -2.695], [0.0, 0.0, -1.348], [8.311, 4.156, -1.348], [8.311, 8.311, -1.348], [4.156, 0.0, -1.348], [4.156, 4.156, -1.348], [4.156, 8.311, -1.348], [6.233, 0.0, 0.0], [6.233, 4.156, 0.0], [6.233, 8.311, 0.0], [2.078, 0.0, 0.0], [2.078, 4.156, 0.0], [2.078, 8.311, 0.0], [6.233, 10.389, 1.603], [6.233, 2.078, 1.603], [6.233, 6.233, 1.603], [2.078, 10.389, 1.603], [2.078, 2.078, 1.603], [2.078, 6.233, 1.603], [0.0, 10.389, 3.206], [0.0, 2.078, 3.206], [0.0, 6.233, 3.206], [4.156, 10.389, 3.206], [4.156, 2.078, 3.206], [4.156, 6.233, 3.206], [0.0, 0.0, 4.554], [8.311, 4.156, 4.554], [8.311, 8.311, 4.554], [4.156, 0.0, 4.554], [4.156, 4.156, 4.554], [4.156, 8.311, 4.554], [6.23, 0.005, 5.91], [6.224, 4.117, 5.902], [6.234, 8.309, 5.894], [2.081, 0.041, 5.909], [2.088, 4.124, 5.9], [2.076, 8.31, 5.897], [2.03, 10.413, 7.472], [6.234, 6.213, 7.469], [2.092, 6.21, 7.475], [6.229, 10.387, 7.503], [6.188, 2.06, 7.561], [2.124, 2.092, 7.585], [4.114, 10.379, 9.046], [0.009, 6.143, 9.048], [-0.009, 2.083, 9.112], [4.168, 6.256, 9.078], [8.3, 10.347, 9.129], [4.172, 2.099, 9.29], [8.29, 8.182, 10.378], [4.162, 8.332, 10.402], [8.285, 0.014, 10.422], [0.0, 4.138, 10.504], [4.107, 12.33, 10.508], [4.259, 4.326, 10.578], [6.206, 8.369, 11.749], [2.11, 8.305, 11.837], [2.041, 4.082, 11.93], [6.238, 12.43, 11.956], [1.969, 12.394, 11.984], [6.406, 4.217, 12.093], [4.175, 2.104, 12.913], [8.261, 10.218, 13.024], [8.196, 1.955, 13.339], [0.95, 6.262, 13.702], [4.264, 8.683, 14.092], [6.943, 7.868, 14.841], [2.259, 1.843, 14.916], [3.544, 6.044, 15.169], [7.859, 11.975, 15.323], [1.636, 9.091, 15.342], [5.686, 2.765, 15.35], [6.176, 5.603, 16.263], [2.182, 11.912, 16.323], [4.822, 10.935, 16.296], [0.626, 4.94, 16.328], [7.301, 9.577, 17.014], [3.075, 3.428, 16.95], [4.791, 7.949, 17.853], [0.6, 1.792, 17.92], [6.277, 0.91, 17.376], [2.094, 7.236, 17.548], [5.636, 3.955, 18.604], [1.507, 10.176, 18.62], [3.653, 0.861, 18.6], [7.763, 7.084, 18.692], [4.22, 10.307, 19.466], [0.024, 4.099, 19.491], [6.881, 11.2, 19.529], [2.702, 4.971, 19.502], [5.22, 6.455, 20.246], [1.078, 0.231, 20.211], [2.732, 7.998, 21.012], [6.886, 1.774, 21.016], [4.202, 2.608, 20.914], [0.044, 8.819, 20.952], [3.604, 12.031, 21.788], [7.746, 5.813, 21.829], [5.664, 8.957, 21.878], [1.52, 2.731, 21.882], [6.299, 11.922, 22.7], [2.104, 5.736, 22.807], [0.664, 11.125, 22.634], [4.781, 4.946, 22.697], [3.101, 9.565, 23.491], [7.271, 3.355, 23.451]]}, "structure_relaxed_in_r2scan": {"lattice_angstrom": [[8.311, 0.0, 0.0], [0.0, 12.467, 0.0], [3.373, -3.498, 40.994]], "species": ["S", "S", "La", "La", "S", "S", "S", "S", "S", "S", "La", "La", "La", "S", "La", "S", "La", "La", "As", "As", "As", "As", "As", "La", "In", "In", "In", "In", "In", "As", "In", "As", "As", "As", "As", "As", "As", "Al", "Al", "Al", "Al", "Al", "Al", "As", "As", "As", "As", "As", "As", "In", "In", "In", "In", "In", "In", "As", "As", "As", "As", "As", "As", "Al", "Al", "Al", "Al", "Al", "Al", "As", "As", "As", "As", "As", "As", "In", "In", "In", "In", "In", "In", "As", "As", "As", "As", "As", "As", "Al", "Al", "Al", "Al", "Al", "Al", "As", "As", "As", "As", "As", "As", "In", "In", "In", "In", "In", "In", "As", "As", "As", "As", "As", "As", "Al", "Al", "Al", "Al", "Al", "Al", "As", "As", "As", "As", "As", "As", "La", "La", "La", "La", "La", "S", "S", "S", "S", "S", "S", "La", "La", "S", "S", "La", "La", "S", "S", "La", "La", "S", "S", "S", "S", "La", "La", "S", "S", "La", "La", "S", "S", "La", "La", "S", "S", "S", "S", "La", "La", "S", "S", "La", "La"], "cartesian_positions_angstrom": [[1.385, 5.427, -17.042], [5.569, 11.562, -16.885], [6.984, 4.391, -16.84], [2.83, 10.72, -16.749], [2.311, 1.213, -16.029], [6.428, 7.507, -15.971], [4.338, 4.247, -15.764], [0.14, 10.47, -15.579], [3.418, 8.346, -15.136], [7.501, 1.987, -15.057], [1.68, 3.757, -14.682], [0.697, 7.607, -14.569], [5.745, 10.028, -14.284], [7.654, 5.134, -14.051], [4.751, 1.513, -14.178], [3.423, 11.435, -13.896], [5.021, 6.207, -13.659], [0.823, 0.035, -13.592], [2.271, 6.04, -12.574], [2.345, 2.19, -12.309], [6.508, 12.406, -12.042], [6.672, 8.238, -11.985], [5.59, 4.057, -11.567], [0.202, 4.243, -11.291], [3.182, 4.322, -10.506], [6.294, 10.345, -10.419], [6.066, 1.789, -10.2], [2.072, 7.722, -10.365], [6.115, 6.415, -10.068], [2.039, 10.758, -10.064], [2.105, 1.029, -9.947], [0.12, 6.198, -8.778], [-0.035, 2.089, -8.699], [4.114, 10.425, -8.682], [4.004, 6.316, -8.565], [4.12, 1.986, -8.479], [0.051, 10.432, -8.62], [-0.025, 0.048, -7.259], [8.329, 4.182, -7.316], [8.34, 8.251, -7.338], [4.168, -0.048, -7.173], [4.181, 4.2, -7.249], [4.137, 8.348, -7.242], [6.248, -0.018, -5.876], [6.267, 4.152, -5.917], [6.257, 8.337, -5.948], [2.053, -0.006, -5.897], [2.078, 4.152, -5.924], [2.059, 8.317, -5.907], [6.233, 10.389, -4.298], [6.233, 2.078, -4.298], [6.233, 6.233, -4.298], [2.078, 10.389, -4.298], [2.078, 2.078, -4.298], [2.078, 6.233, -4.298], [0.0, 10.389, -2.695], [0.0, 2.078, -2.695], [0.0, 6.233, -2.695], [4.156, 10.389, -2.695], [4.156, 2.078, -2.695], [4.156, 6.233, -2.695], [0.0, 0.0, -1.348], [8.311, 4.156, -1.348], [8.311, 8.311, -1.348], [4.156, 0.0, -1.348], [4.156, 4.156, -1.348], [4.156, 8.311, -1.348], [6.233, 0.0, 0.0], [6.233, 4.156, 0.0], [6.233, 8.311, 0.0], [2.078, 0.0, 0.0], [2.078, 4.156, 0.0], [2.078, 8.311, 0.0], [6.233, 10.389, 1.603], [6.233, 2.078, 1.603], [6.233, 6.233, 1.603], [2.078, 10.389, 1.603], [2.078, 2.078, 1.603], [2.078, 6.233, 1.603], [0.0, 10.389, 3.206], [0.0, 2.078, 3.206], [0.0, 6.233, 3.206], [4.156, 10.389, 3.206], [4.156, 2.078, 3.206], [4.156, 6.233, 3.206], [0.0, 0.0, 4.554], [8.311, 4.156, 4.554], [8.311, 8.311, 4.554], [4.156, 0.0, 4.554], [4.156, 4.156, 4.554], [4.156, 8.311, 4.554], [6.228, 0.005, 5.906], [6.223, 4.118, 5.903], [6.232, 8.309, 5.894], [2.081, 0.042, 5.904], [2.087, 4.125, 5.9], [2.075, 8.309, 5.897], [2.028, 10.416, 7.472], [6.231, 6.213, 7.474], [2.082, 6.21, 7.48], [6.229, 10.388, 7.504], [6.192, 2.059, 7.562], [2.124, 2.09, 7.584], [4.111, 10.382, 9.03], [-0.001, 6.151, 9.045], [-0.006, 2.079, 9.087], [4.158, 6.263, 9.068], [8.296, 10.355, 9.105], [4.171, 2.098, 9.273], [8.27, 8.196, 10.371], [4.147, 8.34, 10.399], [8.285, 0.012, 10.414], [-0.016, 4.133, 10.486], [4.102, 12.324, 10.5], [4.248, 4.326, 10.551], [6.192, 8.367, 11.739], [2.078, 8.317, 11.813], [2.035, 4.1, 11.911], [6.246, 12.426, 11.945], [1.967, 12.389, 11.949], [6.376, 4.194, 12.045], [4.165, 2.107, 12.913], [8.251, 10.193, 13.069], [8.164, 1.943, 13.4], [1.005, 6.252, 13.75], [4.282, 8.673, 14.09], [6.974, 7.855, 14.809], [2.274, 1.823, 14.905], [3.572, 6.044, 15.17], [7.865, 11.994, 15.327], [1.658, 9.117, 15.364], [5.687, 2.778, 15.343], [6.194, 5.651, 16.333], [2.196, 11.926, 16.378], [4.83, 10.925, 16.289], [0.635, 4.914, 16.356], [7.299, 9.575, 17.015], [3.105, 3.429, 16.945], [4.816, 7.977, 17.856], [0.613, 1.801, 17.914], [6.286, 0.902, 17.38], [2.116, 7.216, 17.568], [5.657, 3.939, 18.617], [1.511, 10.168, 18.633], [3.661, 0.846, 18.61], [7.781, 7.071, 18.7], [4.22, 10.278, 19.53], [0.038, 4.077, 19.535], [6.879, 11.205, 19.506], [2.714, 4.974, 19.483], [5.223, 6.449, 20.253], [1.082, 0.234, 20.22], [2.731, 7.969, 20.987], [6.892, 1.753, 21.005], [4.199, 2.615, 20.93], [0.041, 8.828, 20.964], [3.602, 12.053, 21.777], [7.748, 5.829, 21.825], [5.67, 8.974, 21.874], [1.526, 2.749, 21.881], [6.301, 11.949, 22.75], [2.117, 5.779, 22.86], [0.667, 11.12, 22.617], [4.786, 4.946, 22.683], [3.096, 9.569, 23.506], [7.285, 3.33, 23.474]]}}, {"contact_face": "(100)", "contact_strains_percent": [6.1, 6.1], "area_angstrom2": 86.3, "formula": "Al20As45In20La25S28", "electron_barrier_eV": 0.16, "hole_barrier_eV": 1.2, "interface_energy_J_per_m2": 0.42, "k_mesh": [4, 4, 1], "largest_force_eV_per_angstrom": 0.102, "relaxation_settled": true, "thickest_mixed_layer_angstrom": 0.0, "contact_atoms": 53, "contact_atoms_over_3.6_angstrom_from_the_semiconductors": 33, "structure_from_the_learned_potential": {"lattice_angstrom": [[4.156, 8.311, 0.0], [-8.311, 4.156, 0.0], [-0.017, -4.183, 41.894]], "species": ["La", "S", "S", "La", "La", "S", "S", "S", "S", "La", "La", "La", "La", "As", "As", "As", "As", "As", "In", "In", "In", "In", "In", "As", "As", "As", "As", "As", "Al", "Al", "Al", "Al", "Al", "As", "As", "As", "As", "As", "In", "In", "In", "In", "In", "As", "As", "As", "As", "As", "Al", "Al", "Al", "Al", "Al", "As", "As", "As", "As", "As", "In", "In", "In", "In", "In", "As", "As", "As", "As", "As", "Al", "Al", "Al", "Al", "Al", "As", "As", "As", "As", "As", "In", "In", "In", "In", "In", "As", "As", "As", "As", "As", "Al", "Al", "Al", "Al", "Al", "As", "As", "As", "As", "As", "La", "La", "La", "La", "S", "S", "S", "S", "La", "La", "S", "S", "La", "S", "S", "La", "La", "S", "S", "La", "S", "S", "La", "La", "S", "S", "La", "S", "S", "La", "La", "S", "S", "La", "S", "S", "La", "La", "S", "S"], "cartesian_positions_angstrom": [[-2.064, 8.324, -16.716], [-4.029, 5.968, -16.123], [-4.268, 2.356, -16.125], [-6.758, 3.903, -15.529], [-1.538, 4.425, -15.534], [-1.136, 0.672, -15.081], [1.151, 3.51, -15.08], [-0.889, 6.982, -14.378], [-3.245, 9.656, -14.377], [2.082, 6.247, -14.086], [-3.789, 6.912, -13.221], [-0.34, 9.728, -13.216], [0.012, 2.089, -12.674], [-2.216, 4.106, -12.209], [-6.102, 4.216, -12.207], [-6.16, 8.321, -11.837], [2.022, 8.322, -11.836], [-2.069, 8.319, -11.428], [2.082, 6.245, -10.207], [-1.948, 6.04, -10.211], [-6.008, 6.186, -10.21], [-2.292, 2.145, -10.209], [-2.206, 10.598, -10.21], [0.006, 2.085, -8.786], [-4.032, 6.174, -8.556], [-0.117, 10.461, -8.56], [-4.198, 10.459, -8.564], [0.048, 6.174, -8.566], [-4.153, 4.16, -7.158], [-4.122, 8.327, -7.279], [-0.039, 0.069, -7.279], [0.045, 4.099, -7.278], [-0.027, 8.307, -7.281], [-6.276, 4.171, -5.899], [-6.2, 8.294, -5.92], [2.05, 8.33, -5.921], [-2.03, 4.141, -5.899], [-2.074, 8.312, -5.907], [-2.078, 10.389, -4.298], [-6.233, 6.233, -4.298], [2.078, 6.233, -4.298], [-2.078, 2.078, -4.298], [-2.078, 6.233, -4.298], [-4.156, 2.078, -2.695], [-4.156, 6.233, -2.695], [-4.156, 10.389, -2.695], [0.0, 2.078, -2.695], [0.0, 6.233, -2.695], [-4.156, 4.156, -1.348], [-4.156, 8.311, -1.348], [0.0, 0.0, -1.348], [0.0, 4.156, -1.348], [0.0, 8.311, -1.348], [-6.233, 4.156, 0.0], [-6.233, 8.311, 0.0], [2.078, 8.311, 0.0], [-2.078, 4.156, 0.0], [-2.078, 8.311, 0.0], [-2.078, 10.389, 1.603], [-6.233, 6.233, 1.603], [2.078, 6.233, 1.603], [-2.078, 2.078, 1.603], [-2.078, 6.233, 1.603], [-4.156, 2.078, 3.206], [-4.156, 6.233, 3.206], [-4.156, 10.389, 3.206], [0.0, 2.078, 3.206], [0.0, 6.233, 3.206], [-4.156, 4.156, 4.554], [-4.156, 8.311, 4.554], [0.0, 0.0, 4.554], [0.0, 4.156, 4.554], [0.0, 8.311, 4.554], [-6.246, 4.107, 5.892], [-6.221, 8.35, 5.893], [2.093, 8.347, 5.916], [-2.078, 4.15, 5.91], [-2.094, 8.264, 5.916], [-6.237, 6.228, 7.409], [-2.15, 10.337, 7.51], [2.142, 6.275, 7.511], [-2.095, 2.106, 7.557], [-2.068, 6.193, 7.557], [-0.086, 10.328, 9.08], [0.079, 6.264, 9.082], [0.071, 2.162, 9.082], [-4.234, 6.123, 9.084], [-4.159, 10.377, 9.261], [-4.296, 4.028, 10.451], [0.141, 4.253, 10.454], [-0.004, 8.295, 10.457], [-4.198, 8.128, 10.48], [0.035, 0.16, 10.482], [-2.079, 4.14, 11.456], [2.058, 8.381, 11.855], [-2.072, 8.209, 11.854], [-6.283, 4.232, 12.207], [-6.188, 8.198, 12.209], [-4.16, 10.376, 12.781], [-3.491, 5.864, 13.261], [-0.687, 2.411, 13.272], [-0.011, 8.304, 14.133], [-3.408, 2.954, 14.434], [-0.764, 5.324, 14.434], [2.709, 7.373, 15.146], [-2.721, 9.23, 15.147], [1.783, 4.688, 15.589], [-5.954, 3.607, 15.597], [-4.427, 6.096, 16.172], [0.268, 2.188, 16.178], [-2.084, 4.15, 16.781], [0.196, 10.065, 17.382], [-0.213, 6.538, 17.381], [2.596, 8.431, 17.741], [-2.61, 8.178, 17.744], [-5.454, 9.114, 18.315], [-2.874, 11.636, 18.32], [-6.24, 6.226, 18.748], [-3.38, 5.459, 19.33], [-0.786, 2.832, 19.329], [-4.434, 2.734, 19.941], [0.261, 5.56, 19.945], [1.801, 8.038, 20.514], [-1.815, 8.56, 20.52], [-4.163, 10.379, 20.976], [-5.978, 8.032, 21.437], [-6.504, 4.411, 21.438], [-3.501, 6.486, 22.015], [-0.674, 1.798, 22.011], [-3.4, 2.846, 22.624], [-0.774, 5.433, 22.626], [-0.012, 8.3, 23.203], [2.886, 7.508, 23.628], [-2.906, 9.084, 23.636], [1.949, 4.665, 24.212], [-6.123, 3.622, 24.215], [-4.487, 6.012, 24.577], [0.316, 2.262, 24.572]]}, "structure_relaxed_in_r2scan": {"lattice_angstrom": [[4.156, 8.311, 0.0], [-8.311, 4.156, 0.0], [-0.019, -4.174, 41.808]], "species": ["La", "S", "S", "La", "La", "S", "S", "S", "S", "La", "La", "La", "La", "As", "As", "As", "As", "As", "In", "In", "In", "In", "In", "As", "As", "As", "As", "As", "Al", "Al", "Al", "Al", "Al", "As", "As", "As", "As", "As", "In", "In", "In", "In", "In", "As", "As", "As", "As", "As", "Al", "Al", "Al", "Al", "Al", "As", "As", "As", "As", "As", "In", "In", "In", "In", "In", "As", "As", "As", "As", "As", "Al", "Al", "Al", "Al", "Al", "As", "As", "As", "As", "As", "In", "In", "In", "In", "In", "As", "As", "As", "As", "As", "Al", "Al", "Al", "Al", "Al", "As", "As", "As", "As", "As", "La", "La", "La", "La", "S", "S", "S", "S", "La", "La", "S", "S", "La", "S", "S", "La", "La", "S", "S", "La", "S", "S", "La", "La", "S", "S", "La", "S", "S", "La", "La", "S", "S", "La", "S", "S", "La", "La", "S", "S"], "cartesian_positions_angstrom": [[-2.071, 8.319, -16.716], [-4.019, 5.971, -16.058], [-4.278, 2.355, -16.057], [-6.779, 3.862, -15.536], [-1.518, 4.464, -15.538], [-1.152, 0.632, -15.045], [1.165, 3.538, -15.045], [-0.883, 6.991, -14.329], [-3.259, 9.645, -14.328], [2.085, 6.241, -14.044], [-3.811, 6.917, -13.192], [-0.332, 9.72, -13.192], [0.006, 2.085, -12.729], [-2.211, 4.095, -12.2], [-6.093, 4.226, -12.2], [-6.176, 8.32, -11.791], [2.032, 8.313, -11.791], [-2.07, 8.315, -11.385], [2.081, 6.239, -10.187], [-1.933, 6.008, -10.229], [-6.029, 6.162, -10.205], [-2.274, 2.158, -10.204], [-2.216, 10.622, -10.229], [0.004, 2.08, -8.754], [-4.03, 6.169, -8.568], [-0.118, 10.46, -8.569], [-4.193, 10.453, -8.553], [0.044, 6.175, -8.553], [-4.153, 4.158, -7.17], [-4.119, 8.312, -7.285], [-0.042, 0.06, -7.268], [0.048, 4.1, -7.268], [-0.032, 8.316, -7.286], [-6.271, 4.169, -5.894], [-6.195, 8.296, -5.913], [2.044, 8.328, -5.913], [-2.035, 4.143, -5.894], [-2.076, 8.312, -5.901], [-2.078, 10.389, -4.298], [-6.233, 6.233, -4.298], [2.078, 6.233, -4.298], [-2.078, 2.078, -4.298], [-2.078, 6.233, -4.298], [-4.156, 2.078, -2.695], [-4.156, 6.233, -2.695], [-4.156, 10.389, -2.695], [0.0, 2.078, -2.695], [0.0, 6.233, -2.695], [-4.156, 4.156, -1.348], [-4.156, 8.311, -1.348], [0.0, 0.0, -1.348], [0.0, 4.156, -1.348], [0.0, 8.311, -1.348], [-6.233, 4.156, 0.0], [-6.233, 8.311, 0.0], [2.078, 8.311, 0.0], [-2.078, 4.156, 0.0], [-2.078, 8.311, 0.0], [-2.078, 10.389, 1.603], [-6.233, 6.233, 1.603], [2.078, 6.233, 1.603], [-2.078, 2.078, 1.603], [-2.078, 6.233, 1.603], [-4.156, 2.078, 3.206], [-4.156, 6.233, 3.206], [-4.156, 10.389, 3.206], [0.0, 2.078, 3.206], [0.0, 6.233, 3.206], [-4.156, 4.156, 4.554], [-4.156, 8.311, 4.554], [0.0, 0.0, 4.554], [0.0, 4.156, 4.554], [0.0, 8.311, 4.554], [-6.245, 4.112, 5.892], [-6.222, 8.35, 5.892], [2.093, 8.35, 5.914], [-2.078, 4.153, 5.91], [-2.094, 8.268, 5.914], [-6.237, 6.231, 7.418], [-2.15, 10.341, 7.512], [2.143, 6.276, 7.513], [-2.083, 2.109, 7.559], [-2.08, 6.196, 7.559], [-0.077, 10.339, 9.062], [0.07, 6.272, 9.063], [0.069, 2.168, 9.083], [-4.232, 6.132, 9.083], [-4.159, 10.384, 9.248], [-4.311, 4.031, 10.45], [0.146, 4.268, 10.451], [-0.006, 8.305, 10.437], [-4.209, 8.138, 10.475], [0.043, 0.162, 10.475], [-2.083, 4.151, 11.438], [2.06, 8.389, 11.827], [-2.072, 8.22, 11.827], [-6.29, 4.222, 12.173], [-6.187, 8.229, 12.173], [-4.163, 10.383, 12.836], [-3.459, 5.887, 13.292], [-0.714, 2.41, 13.293], [-0.009, 8.304, 14.125], [-3.407, 2.952, 14.421], [-0.766, 5.342, 14.422], [2.68, 7.391, 15.136], [-2.7, 9.214, 15.135], [1.752, 4.712, 15.654], [-5.925, 3.581, 15.655], [-4.432, 6.087, 16.145], [0.259, 2.208, 16.146], [-2.088, 4.146, 16.83], [0.139, 10.103, 17.396], [-0.162, 6.5, 17.397], [2.551, 8.494, 17.765], [-2.573, 8.11, 17.764], [-5.367, 9.066, 18.304], [-2.967, 11.694, 18.303], [-6.244, 6.224, 18.833], [-3.348, 5.484, 19.311], [-0.83, 2.808, 19.31], [-4.555, 2.842, 19.955], [0.376, 5.449, 19.955], [1.746, 7.969, 20.502], [-1.771, 8.635, 20.503], [-4.168, 10.379, 20.953], [-5.907, 7.979, 21.403], [-6.583, 4.467, 21.404], [-3.395, 6.601, 21.957], [-0.784, 1.69, 21.956], [-3.429, 2.887, 22.597], [-0.75, 5.403, 22.597], [-0.012, 8.301, 23.076], [2.834, 7.431, 23.602], [-2.858, 9.169, 23.603], [1.889, 4.627, 24.146], [-6.07, 3.661, 24.146], [-4.452, 6.065, 24.512], [0.271, 2.223, 24.512]]}}, {"contact_face": "(100)", "contact_strains_percent": [6.1, 6.1], "area_angstrom2": 86.3, "formula": "Al20As45In20La26S28", "electron_barrier_eV": 0.22, "hole_barrier_eV": 1.14, "interface_energy_J_per_m2": 0.47, "k_mesh": [4, 4, 1], "largest_force_eV_per_angstrom": 0.091, "relaxation_settled": true, "thickest_mixed_layer_angstrom": 1.1, "contact_atoms": 54, "contact_atoms_over_3.6_angstrom_from_the_semiconductors": 35, "structure_from_the_learned_potential": {"lattice_angstrom": [[4.156, 8.311, 0.0], [-8.311, 4.156, 0.0], [0.031, 4.319, 42.075]], "species": ["La", "S", "S", "La", "La", "S", "S", "La", "S", "S", "La", "La", "La", "As", "As", "As", "As", "La", "As", "In", "In", "In", "In", "In", "As", "As", "As", "As", "As", "Al", "Al", "Al", "Al", "Al", "As", "As", "As", "As", "As", "In", "In", "In", "In", "In", "As", "As", "As", "As", "As", "Al", "Al", "Al", "Al", "Al", "As", "As", "As", "As", "As", "In", "In", "In", "In", "In", "As", "As", "As", "As", "As", "Al", "Al", "Al", "Al", "Al", "As", "As", "As", "As", "As", "In", "In", "In", "In", "In", "As", "As", "As", "As", "As", "Al", "Al", "Al", "Al", "Al", "As", "As", "As", "As", "As", "La", "La", "La", "La", "S", "S", "S", "S", "La", "La", "S", "S", "La", "S", "S", "La", "La", "S", "S", "La", "S", "S", "La", "La", "S", "S", "La", "S", "S", "La", "La", "S", "S", "La", "S", "S", "La", "La", "S", "S"], "cartesian_positions_angstrom": [[-2.131, 3.982, -16.923], [0.256, 2.011, -16.335], [-4.46, 5.898, -16.323], [-6.1, 3.472, -15.783], [1.861, 4.482, -15.756], [-2.835, 9.064, -15.281], [2.85, 7.258, -15.266], [-0.067, 8.201, -14.702], [-3.431, 2.804, -14.567], [-0.755, 5.184, -14.486], [-0.75, 2.057, -13.556], [-3.658, 5.604, -13.409], [-4.11, 10.055, -12.824], [-6.095, 7.638, -12.846], [-6.279, 4.038, -12.36], [-1.967, 7.934, -11.986], [1.98, 7.972, -12.313], [0.273, 5.51, -11.814], [-2.178, 3.886, -11.455], [-6.319, 6.079, -10.582], [-1.787, 10.29, -10.488], [-2.105, 1.828, -9.872], [-2.275, 6.171, -9.971], [2.204, 7.294, -9.733], [-3.939, 10.398, -8.782], [0.174, 2.089, -8.634], [0.017, 6.244, -8.623], [-4.429, 6.252, -8.644], [-0.115, 10.382, -8.499], [-4.194, 4.197, -7.241], [-4.209, 8.367, -7.32], [0.115, -0.015, -7.29], [0.065, 4.157, -7.257], [-0.052, 8.298, -7.181], [-6.21, 4.152, -5.86], [-6.214, 8.334, -5.901], [2.123, 8.308, -5.962], [-2.063, 4.161, -5.963], [-2.151, 8.291, -5.915], [-2.078, 10.389, -4.298], [-6.233, 6.233, -4.298], [2.078, 6.233, -4.298], [-2.078, 2.078, -4.298], [-2.078, 6.233, -4.298], [-4.156, 2.078, -2.695], [-4.156, 6.233, -2.695], [-4.156, 10.389, -2.695], [0.0, 2.078, -2.695], [0.0, 6.233, -2.695], [-4.156, 4.156, -1.348], [-4.156, 8.311, -1.348], [0.0, 0.0, -1.348], [0.0, 4.156, -1.348], [0.0, 8.311, -1.348], [-6.233, 4.156, 0.0], [-6.233, 8.311, 0.0], [2.078, 8.311, 0.0], [-2.078, 4.156, 0.0], [-2.078, 8.311, 0.0], [-2.078, 10.389, 1.603], [-6.233, 6.233, 1.603], [2.078, 6.233, 1.603], [-2.078, 2.078, 1.603], [-2.078, 6.233, 1.603], [-4.156, 2.078, 3.206], [-4.156, 6.233, 3.206], [-4.156, 10.389, 3.206], [0.0, 2.078, 3.206], [0.0, 6.233, 3.206], [-4.156, 4.156, 4.554], [-4.156, 8.311, 4.554], [0.0, 0.0, 4.554], [0.0, 4.156, 4.554], [0.0, 8.311, 4.554], [-6.24, 4.167, 5.9], [-6.232, 8.235, 5.906], [2.075, 8.375, 5.906], [-2.072, 4.134, 5.899], [-2.079, 8.304, 5.918], [2.072, 6.227, 7.373], [-1.988, 10.407, 7.494], [-2.174, 6.203, 7.496], [-2.022, 2.116, 7.588], [-6.291, 6.185, 7.59], [-4.162, 10.428, 8.957], [-0.001, 6.17, 8.962], [-4.109, 2.139, 9.166], [-4.205, 6.148, 9.172], [-0.002, 2.064, 9.336], [0.086, 8.22, 10.249], [-4.247, 8.381, 10.25], [0.023, 4.329, 10.558], [-4.182, 12.264, 10.557], [-4.161, 4.141, 10.691], [-2.082, 8.302, 11.367], [1.982, 8.223, 11.88], [-6.143, 8.366, 11.883], [-2.176, 4.174, 12.27], [-6.144, 4.104, 12.273], [-0.004, 2.061, 12.765], [-3.736, 6.867, 13.213], [-0.424, 9.712, 13.222], [2.079, 6.218, 14.249], [-3.265, 9.574, 14.457], [-0.899, 7.006, 14.456], [1.083, 3.515, 15.131], [-1.087, 0.607, 15.136], [-6.726, 3.846, 15.594], [-1.585, 4.43, 15.598], [-4.073, 5.943, 16.168], [-4.252, 2.318, 16.175], [-2.085, 8.291, 16.783], [0.324, 6.401, 17.38], [-4.501, 10.178, 17.374], [-6.167, 7.796, 17.725], [1.991, 8.794, 17.725], [-1.253, 3.351, 18.331], [-7.07, 4.925, 18.324], [-4.162, 4.137, 18.743], [-0.773, 9.586, 19.335], [-3.398, 6.996, 19.327], [-3.5, 10.637, 19.927], [-0.672, 5.959, 19.938], [1.826, 4.42, 20.519], [2.309, 8.018, 20.52], [-0.012, 2.062, 20.943], [-5.957, 4.387, 21.424], [-2.37, 3.887, 21.433], [0.238, 9.731, 22.014], [-4.417, 6.868, 22.0], [-3.346, 9.609, 22.624], [-0.817, 6.987, 22.635], [2.075, 6.221, 23.132], [1.283, 3.309, 23.591], [-1.294, 0.815, 23.597], [-1.523, 4.279, 24.172], [-6.797, 4.004, 24.157], [-4.358, 2.39, 24.649], [-3.997, 5.876, 24.609]]}, "structure_relaxed_in_r2scan": {"lattice_angstrom": [[4.156, 8.311, 0.0], [-8.311, 4.156, 0.0], [-0.027, 4.51, 42.026]], "species": ["La", "S", "S", "La", "La", "S", "S", "La", "S", "S", "La", "La", "La", "As", "As", "As", "As", "La", "As", "In", "In", "In", "In", "In", "As", "As", "As", "As", "As", "Al", "Al", "Al", "Al", "Al", "As", "As", "As", "As", "As", "In", "In", "In", "In", "In", "As", "As", "As", "As", "As", "Al", "Al", "Al", "Al", "Al", "As", "As", "As", "As", "As", "In", "In", "In", "In", "In", "As", "As", "As", "As", "As", "Al", "Al", "Al", "Al", "Al", "As", "As", "As", "As", "As", "In", "In", "In", "In", "In", "As", "As", "As", "As", "As", "Al", "Al", "Al", "Al", "Al", "As", "As", "As", "As", "As", "La", "La", "La", "La", "S", "S", "S", "S", "La", "La", "S", "S", "La", "S", "S", "La", "La", "S", "S", "La", "S", "S", "La", "La", "S", "S", "La", "S", "S", "La", "La", "S", "S", "La", "S", "S", "La", "La", "S", "S"], "cartesian_positions_angstrom": [[-2.11, 3.771, -16.909], [0.246, 1.91, -16.257], [-4.457, 5.667, -16.302], [-6.207, 3.309, -15.702], [1.889, 4.344, -15.776], [-2.789, 8.798, -15.337], [3.014, 7.091, -15.405], [-0.025, 8.017, -14.706], [-3.399, 2.607, -14.538], [-0.735, 5.048, -14.46], [-0.745, 1.827, -13.454], [-3.637, 5.477, -13.427], [-4.078, 9.836, -12.895], [-6.071, 7.495, -12.863], [-6.367, 3.942, -12.523], [-1.923, 7.817, -11.969], [1.955, 7.562, -12.496], [0.308, 5.291, -11.755], [-2.254, 3.77, -11.419], [-6.294, 5.937, -10.604], [-1.827, 10.257, -10.506], [-2.065, 1.897, -9.625], [-2.267, 6.092, -9.954], [2.149, 7.475, -9.876], [-4.037, 10.424, -8.804], [0.27, 2.154, -8.538], [0.048, 6.266, -8.635], [-4.424, 6.254, -8.62], [-0.194, 10.448, -8.448], [-4.22, 4.23, -7.198], [-4.214, 8.401, -7.345], [0.092, -0.015, -7.308], [0.094, 4.215, -7.229], [-0.069, 8.315, -7.206], [-6.248, 4.16, -5.834], [-6.191, 8.343, -5.869], [2.102, 8.316, -5.955], [-2.06, 4.168, -5.945], [-2.162, 8.3, -5.909], [-2.078, 10.389, -4.298], [-6.233, 6.233, -4.298], [2.078, 6.233, -4.298], [-2.078, 2.078, -4.298], [-2.078, 6.233, -4.298], [-4.156, 2.078, -2.695], [-4.156, 6.233, -2.695], [-4.156, 10.389, -2.695], [0.0, 2.078, -2.695], [0.0, 6.233, -2.695], [-4.156, 4.156, -1.348], [-4.156, 8.311, -1.348], [0.0, 0.0, -1.348], [0.0, 4.156, -1.348], [0.0, 8.311, -1.348], [-6.233, 4.156, 0.0], [-6.233, 8.311, 0.0], [2.078, 8.311, 0.0], [-2.078, 4.156, 0.0], [-2.078, 8.311, 0.0], [-2.078, 10.389, 1.603], [-6.233, 6.233, 1.603], [2.078, 6.233, 1.603], [-2.078, 2.078, 1.603], [-2.078, 6.233, 1.603], [-4.156, 2.078, 3.206], [-4.156, 6.233, 3.206], [-4.156, 10.389, 3.206], [0.0, 2.078, 3.206], [0.0, 6.233, 3.206], [-4.156, 4.156, 4.554], [-4.156, 8.311, 4.554], [0.0, 0.0, 4.554], [0.0, 4.156, 4.554], [0.0, 8.311, 4.554], [-6.24, 4.179, 5.901], [-6.231, 8.238, 5.907], [2.075, 8.378, 5.906], [-2.071, 4.127, 5.901], [-2.078, 8.308, 5.915], [2.077, 6.23, 7.377], [-1.995, 10.412, 7.488], [-2.162, 6.203, 7.489], [-2.028, 2.11, 7.601], [-6.284, 6.193, 7.602], [-4.157, 10.44, 8.955], [0.0, 6.166, 8.956], [-4.124, 2.15, 9.155], [-4.188, 6.146, 9.156], [-0.001, 2.07, 9.324], [0.08, 8.228, 10.226], [-4.237, 8.378, 10.226], [-0.001, 4.332, 10.553], [-4.156, 12.273, 10.552], [-4.157, 4.146, 10.694], [-2.079, 8.303, 11.358], [1.996, 8.247, 11.837], [-6.153, 8.356, 11.836], [-2.153, 4.174, 12.234], [-6.16, 4.116, 12.235], [-0.001, 2.066, 12.824], [-3.722, 6.866, 13.235], [-0.436, 9.731, 13.239], [2.076, 6.221, 14.162], [-3.29, 9.576, 14.433], [-0.87, 7.022, 14.432], [1.094, 3.553, 15.12], [-1.098, 0.576, 15.122], [-6.769, 3.807, 15.677], [-1.548, 4.476, 15.675], [-4.042, 5.966, 16.107], [-4.278, 2.314, 16.115], [-2.082, 8.296, 16.824], [0.267, 6.364, 17.396], [-4.434, 10.226, 17.397], [-6.076, 7.827, 17.75], [1.913, 8.761, 17.752], [-1.329, 3.253, 18.291], [-6.988, 5.022, 18.301], [-4.158, 4.133, 18.866], [-0.712, 9.53, 19.312], [-3.453, 7.049, 19.306], [-3.366, 10.74, 19.953], [-0.794, 5.844, 19.951], [1.713, 4.467, 20.474], [2.43, 7.965, 20.479], [0.002, 2.058, 20.965], [-5.905, 4.451, 21.397], [-2.412, 3.801, 21.381], [0.4, 9.598, 21.973], [-4.574, 6.982, 21.967], [-3.321, 9.598, 22.598], [-0.81, 6.976, 22.6], [2.094, 6.201, 23.007], [1.201, 3.39, 23.547], [-1.204, 0.728, 23.555], [-1.531, 4.394, 24.076], [-6.796, 3.876, 24.083], [-4.305, 2.341, 24.582], [-3.998, 5.908, 24.533]]}}], "notes_on_the_results": {"notes": ["in cells 1, 2 and 3 the two interfaces together are rich in the semiconductor's anions, as the search could choose among a face's endings and add atoms; a real contact with fewer to draw on could have another barrier", "at electron barriers under 0.08 eV the Fermi level is inside r²SCAN's own conduction band, whose electrons may hold the barrier up", "the search could add or remove atoms at the chemical potentials given, as if from a reservoir, and the interface energy includes what that gained; had the two crystals been their only source, with pure elements left over or the alloy's proportions shifted, the same cells would give 1.79 J/m², or less if those elements reacted in turn", "along (001) this ordered alloy is a stack of pure planes, and the search tried only three of each face's four endings, so which parent compound's layer meets the contact, and a surplus of up to a plane, may come from that limit or from only a slight preference"]}, "run_times": ["structure search with the learned potential PET-MAD, 5 runs (105 to 166 atoms): 471 to 983 s each on 16 vCPUs (AMD EPYC).", "r²SCAN relaxation in our DFT code, 3 runs (138 to 166 atoms): 266 to 389 s each on 16 vCPUs (AMD EPYC).", "r²SCAN single point in our DFT code (166 atoms): 186 s on 60 vCPUs (AMD EPYC).", "r²SCAN single point in our DFT code, 2 runs (138 to 139 atoms): 135 to 205 s each on 60 vCPUs (AMD EPYC)."]}